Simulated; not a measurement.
{"formula": "BaBi2O6", "space_group": "P-31m", "property": "phonon spectrum", "method": {"name": "harmonic phonons by finite displacements in r²SCAN", "program": "The DFT code for the forces and phonopy 4.13 for the interpolation, with our own scripts for the force constants and sums", "known_error": "In our tests of r²SCAN on insulators without moments, the highest optical frequency at Γ, without any longitudinal shift, was typically 1.3% from the measured one (91 crystals) and the entropy at 298 K 1.2% (62), with nine in ten within about 6 and 4%, but one soft polar mode was 30% too low."}, "notes": ["The force constants are from frozen waves at 4 distinct wavevectors, on a superlattice that is at least 11 Å across.", "The LO–TO splitting is from Born charges and ε∞ found by perturbation theory with r²SCAN.", "The sums over the modes are given whether or not the crystal survives to each temperature, and leave out anharmonicity and thermal expansion.", "An instability between the calculated wavevectors could be missed, as could a weak one to a uniform strain.", "The Debye temperature is that of a Debye spectrum with the same mean frequency, and can lie far from the usual one, which rests on the sound waves.", "The dispersion's lines are in the reciprocal axes of the conventional cell, and run from Γ up to the wave that doubles the primitive cell. A point with * is interpolated, which is least sure for the lowest branches, and can make a real mode imaginary. At ζ = 0 the longitudinal modes have their shift for that direction.", "The vibrations are calculated without spin–orbit coupling, which can shift them with such heavy atoms.", "The remaining notes are on the crystal's structure and ground state.", "The gap in r²SCAN is typically 20 to 30% too narrow, by our tests."], "caution": "The crystal's structure or ground state is in some doubt; see the notes after the results.", "structure": {"cell": {"a": 5.606, "c": 5.779}, "sites": [["Ba", "1a", 0, 0, 0], ["Bi", "2d", "1/3", "2/3", 0.5], ["O", "6k", 0.3805, 0, 0.295]], "relaxed_in": "r²SCAN", "starting_structure": "a calculated one, made by putting other elements into a structure from the Materials Project or the Crystallography Open Database and relaxing it with the learned potential PET-OMat"}, "values": {"has_imaginary_modes": false, "highest_frequency_cm-1": 585, "optical_frequencies_at_gamma_cm-1": [86, 86, 90, 98, 159, 159, 204, 214, 214, 233, 233, 237, 415, 415, 435, 435, 470, 470, 483, 502, 562, 562, 568, 574], "frequencies_at_zone_boundary_cm-1": {"L": [26, 48, 75, 77, 93, 96, 131, 155, 157, 175, 190, 203, 204, 254, 297, 409, 420, 460, 471, 476, 501, 509, 528, 544, 572, 575, 579], "M": [41, 51, 70, 74, 82, 101, 138, 152, 159, 184, 191, 200, 210, 250, 293, 410, 420, 463, 463, 486, 490, 503, 540, 560, 566, 576, 577], "A": [44, 44, 67, 74, 74, 94, 133, 147, 147, 213, 213, 213, 222, 240, 240, 410, 410, 441, 441, 478, 478, 505, 557, 557, 566, 568, 574]}, "dispersion_cm-1": {"(ζ, 0, 0)": {"ζ = 0": [0, 0, 0, 86, 90, 95, 98, 159, 159, 204, 214, 214, 233, 237, 279, 415, 415, 435, 469, 470, 483, 502, 562, 562, 568, 572, 574], "ζ = 1/4*": [28, 38, 67, 77, 90, 96, 97, 155, 164, 198, 199, 215, 221, 240, 286, 413, 422, 440, 468, 484, 484, 499, 554, 561, 566, 571, 579], "ζ = 1/2": [41, 51, 70, 74, 82, 101, 138, 152, 159, 184, 191, 200, 210, 250, 293, 410, 420, 463, 463, 486, 490, 503, 540, 560, 566, 576, 577]}, "(ζ, ζ, 0)": {"ζ = 0": [0, 0, 0, 86, 90, 95, 98, 159, 159, 204, 214, 214, 233, 237, 279, 415, 415, 435, 469, 470, 483, 502, 562, 562, 568, 572, 574], "ζ = 1/3*": [55, 55, 77, 77, 79, 98, 142, 142, 155, 186, 186, 214, 222, 222, 300, 395, 445, 461, 461, 486, 486, 507, 548, 548, 567, 576, 576], "ζ = 1/2": [41, 51, 70, 74, 82, 101, 138, 152, 159, 184, 191, 200, 210, 250, 293, 410, 420, 463, 463, 486, 490, 503, 540, 560, 566, 576, 577]}, "(0, 0, ζ)": {"ζ = 0": [0, 0, 0, 86, 86, 90, 133, 159, 159, 205, 214, 214, 233, 233, 237, 415, 415, 435, 435, 470, 470, 502, 562, 562, 567, 568, 574], "ζ = 1/4*": [29, 29, 46, 81, 81, 92, 134, 153, 153, 206, 213, 213, 232, 237, 237, 412, 412, 438, 438, 474, 474, 504, 560, 560, 567, 567, 574], "ζ = 1/2": [44, 44, 67, 74, 74, 94, 133, 147, 147, 213, 213, 213, 222, 240, 240, 410, 410, 441, 441, 478, 478, 505, 557, 557, 566, 568, 574]}}, "density_of_states": {"bin_width_cm-1": 40, "percent_of_modes": [2, 12, 9, 8, 7, 10, 3, 3, 0, 1, 7, 9, 9, 7, 11]}, "mean_frequency_cm-1": 305, "mean_frequency_by_element_cm-1": {"Ba": 87, "Bi": 151, "O": 392}, "debye_temperature_of_the_mean_frequency_K": 584, "widest_gap_cm-1": 87, "branch_groups": [{"branches": 15, "range_cm-1": [0, 305], "kinetic_energy_percent": {"O": 43, "Bi": 37, "Ba": 20}}, {"branches": 12, "range_cm-1": [392, 585], "kinetic_energy_percent": {"O": 96}}], "zero_point_energy_meV_per_atom": 56.6, "vibrational_free_energy_meV_per_atom": {"50 K": 56, "100 K": 53, "200 K": 39, "298 K": 17, "600 K": -87, "1000 K": -282}, "vibrational_entropy_J_per_K_mol_atoms": {"50 K": 3.3, "100 K": 8.5, "200 K": 17.7, "298 K": 25.0, "600 K": 40.5, "1000 K": 52.7}, "isochoric_heat_capacity_J_per_K_mol_atoms": {"50 K": 5.2, "100 K": 10.1, "200 K": 16.6, "298 K": 20.1, "600 K": 23.5, "1000 K": 24.4}, "isochoric_specific_heat_at_298_K_J_per_g_K": 0.278, "mean_on_site_force_constant_N_per_m": {"Ba": 73, "Bi": 457, "O": 169}, "rms_displacement_along_one_axis_at_298_K_Å": {"Ba": 0.106, "Bi": 0.084, "O": 0.111}, "rms_displacement_along_one_axis_at_0_K_Å": {"Ba": 0.04, "Bi": 0.03, "O": 0.061}, "rms_displacement_by_axis_at_298_K_Å": {"Ba": {"c": 0.086, "perpendicular to c": 0.114}, "Bi": {"c": 0.098, "perpendicular to c": 0.077}, "O": {"c": 0.114, "perpendicular to c": 0.11}}}, "ground_state": {"method": "r²SCAN", "program": "dft", "energy_above_hull_meV_per_atom": 0, "magnetic_order": "none"}, "notes_on_the_results": {"notes": ["The optical frequencies at Γ are without the shift of the longitudinal modes, which takes none above the highest.", "The zone's boundary is listed only where a wave doubles the cell. The softest mode there has 45% of its kinetic energy on Bi, 42% on Ba and 12% on O, and moves the atoms mostly perpendicular to c. Ba moves furthest.", "The remaining notes are on the crystal's structure and ground state.", "Learned potentials relaxed some other structures of this formula and put them higher, and DFT didn't calculate them, so one may still be lower."]}, "run_times": {"this_property": ["r²SCAN single point, 9 runs (9 atoms, 192 k-points): 12 to 25 s each on 4 vCPUs (AMD EPYC), summing to 3.1 min.", "r²SCAN single point, 20 runs (18 atoms, 96 k-points): 12 to 33 s each on 16 vCPUs, summing to 5.5 min.", "r²SCAN DFPT permittivity and Born charges with their ground state (9 atoms, 5×5×5 k-mesh, further k-points of its own for the field's response): 10 s on 16 vCPUs (AMD EPYC).", "phonopy, phonon spectrum and thermal properties from given force constants (9 atoms): 2 s on 4 vCPUs (AMD EPYC).", "phonopy, phonon density of states from given force constants (9 atoms): 2 s on 4 vCPUs (AMD EPYC).", "phonopy, phonon dispersion from given force constants (9 atoms): 1 s on 4 vCPUs (AMD EPYC).", "Together these used 1.7 vCPU-hours."]}}